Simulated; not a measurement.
{"formula": "PdF2", "space_group": "P2_1/c", "property": "relaxed structure and formation energy", "method": {"name": "r²SCAN", "program": "dft", "known_error": "On layered and molecular crystals in our tests, it missed measured formation enthalpies by 0.09 eV per atom on average, and without dispersion forces made volumes 4% too large. Its competing phases and elements may have used any of our builds. Put on one zero, their energies agreed within 0.13 meV per atom in nine of ten, but about one magnetic run in fifty ended in another state."}, "notes": ["The hull is built from a list of measured and predicted phases of these elements, in the same method. Most of those were relaxed by a learned potential and then loosely by DFT, which in a few left the potential's cell as it was.", "In our tests the cohesive energies of 22 transition metals missed by 0.4 eV per atom on average, and a compound carries its elements' errors in proportion.", "A label such as F1 counts that element's sites, in the structure's order.", "The formation energy is relative to fcc Pd (ferromagnetic in r²SCAN, unlike the real metal; the moments lower that metal by about 10 meV per Pd atom) and F₂ molecules."], "caution": "Some of these results are doubtful; see the notes after them.", "structure": {"cell": {"a": 4.305, "b": 8.613, "c": 5.325, "beta": 113.16}, "sites": [["Pd", "4e", 0.2626, 0.13, -0.0116], ["F", "4e", -0.0313, 0.7053, 0.278], ["F", "4e", 0.4917, 0.043, 0.7579]], "relaxed_in": "r²SCAN", "before_relaxation": {"source": "a calculated one from the Open Quantum Materials Database", "space_group": "P2_1/c", "cell": {"a": 4.343, "b": 7.496, "c": 5.241, "beta": 103.75}, "sites": [["Pd", "4e", 0.2414, 0.1295, 0.0214], ["F", "4e", 0.0083, 0.6885, 0.2154], ["F", "4e", 0.4982, 0.061, 0.7551]]}}, "values": {"formation_energy_eV_per_atom": -1.3, "energy_above_hull_meV_per_atom": 113, "cohesive_energy_eV_per_atom": 3.25, "band_gap_eV": 1.0, "gap_is_direct": false, "least_direct_gap_eV": 1.06, "density_g_per_cm3": 5.28, "volume_Å3_per_atom": 15.13, "magnetic_order": "none", "dimensions_of_bonding": 2, "is_polar": false, "nearest_neighbours_Å": {"Pd–F": 1.98}, "neighbours": {"Pd": "4 F (2 at 1.98, 1 at 2.00 and 1 at 2.01 Å) [PdF₄ square, angles 83 to 95°]", "F1": "2 Pd at 1.98 Å (117° apart)", "F2": "2 Pd at 2.00 and 2.01 Å (97° apart)"}, "shortest_distances_of_other_pairs_Å": {"Pd–Pd": 3.0}, "lowest_mixture_of_other_formulas": [{"formula": "PdF3", "space_group": "R-3", "share_of_atoms": 0.889, "formation_energy_eV_per_atom": -1.483, "structure_is_from": "our own calculations"}, {"formula": "Pd", "share_of_atoms": 0.111}], "energy_above_that_mixture_meV_per_atom": 19}, "measured": ["Measured on PdF2 (phase not stated): cohesive energy 3.46 eV per atom (heats of formation).", "Measured on PdF2 (phase not stated): density 5.76 g/cm³.", "Measured on PdF2 (phase not stated): density 5.8 g/cm³ (293 K).", "Measured on PdF2 (P42/mnm): formation enthalpy -495 kJ/mol (at 298 K, by solution calorimetry).", "Measured on PdF2 (phase not stated): formation enthalpy -468.6 kJ/mol (298.15 K).", "Measured on PdF2 (P42/mnm): volume 13.87 Å³/atom (diffraction).", "Measured on PdF2 (P42/mnm): volume 13.64 Å³/atom (diffraction)."], "notes_on_the_results": {"notes": ["DFT reaches this structure both by itself and after a learned potential has taken the relaxation's first steps. No distortion of lower symmetry was looked for, except any that an order of spins or orbitals brings, so the crystal may be unstable against one.", "The crystal's relaxation moved far from the starting structure.", "Through its 4 F, Pd shares an edge with 1 Pd, and corners with 2 Pd (Pd–F–Pd 117°).", "The strongest bonds, judged by their lengths, form layers, and the shortest contact between those is F–F at 2.99 Å.", "The crystal lies 113 meV per atom above another structure of this formula, a measured one (COD 1008246) in space group Pa-3. That structure has a formation energy of −1.412 eV per atom and 12.6 Å³ per atom, and is listed with 12 atoms in its primitive cell. On its own mesh of k-points, that structure's gap is 1.6 eV in r²SCAN (a full calculation may find another magnetic order, and a gap that differs by about 1 eV).", "Another structure of this formula, a measured one (COD 2310524) in space group P4_2/mnm, lies 111 meV per atom below the crystal.", "No moments survive from a start with parallel spins.", "The band gap is indirect, from Γ to a point near k = (0.33, 0, 0.06). The least direct gap lies at Γ. Here k is in the reciprocal axes of the conventional cell.", "In our tests on compounds of Rh, Ir, Pd, Pt or Au with oxygen or a halogen, so narrow a gap in r²SCAN was typically 45 to 65% narrower than HSE06's, which may itself be too wide."]}, "run_times": {"relaxation_and_ground_state": ["The learned potential PET-MAD, first guess at the structure, which DFT may not use (12 atoms): 16 s on 4 vCPUs (AMD EPYC).", "r²SCAN single point, 3 runs (12 atoms): from 19 s (60 k-points, spin-polarised) to 20 s (210 k-points) on 4 vCPUs (Intel Xeon), summing to 59 s.", "r²SCAN single point (12 atoms, 320 k-points): 17 s on 16 vCPUs (Intel Xeon).", "r²SCAN relaxation, 3 runs (12 atoms, 60 k-points): from 10 s (2 steps) to 27 s (9 steps) on 4 vCPUs (Intel Xeon), summing to 59 s.", "r²SCAN single point with band energies (12 atoms, 60 k-points, bands at 114 k-points): 15 s on 16 vCPUs (Intel Xeon).", "r²SCAN single point with band energies (12 atoms, 60 k-points, bands at 21 k-points): 11 s on 4 vCPUs (Intel Xeon).", "Together these used 18 vCPU-minutes."]}}